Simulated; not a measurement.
{"title": "A matched pair for the selective deposition of P-doped Si: PH₃, with no inhibitor, on bare SiGe and on SiO₂", "precursor": "PH₃ [phosphine]", "series": ["Selective deposition: PH₃ [phosphine], with no inhibitor, on two surfaces. The first is each member in turn, and the second is amorphous SiO₂ with 4.1 OH per nm²", "Selective deposition: each precursor, with no inhibitor, on two surfaces. The first is bare Si₀.₅Ge₀.₅(100), with buckled dimers (p(2×2)), and the second is amorphous SiO₂ with 4.1 OH per nm²"], "method": "Plane-wave PAW DFT, on periodic slabs. Learned potentials quenched any glass and proposed the poses and paths, and r²SCAN+rVV10 refined the lowest, so it gives the structures, bond lengths and charges. The other functionals' energies are single points on those structures, with hybrids only where the slab has a gap. A lower pose or path may exist, and only a few sorts of first reaction were searched.", "known_errors": "Such calculations failed our test of whether they predict a measured selectivity. A kinetic rule, which we fixed beforehand, turned their energies into a call of growth on one surface, on the other, or with no selectivity. It was right for 22 of 50 published cases (44%), where always saying “no selectivity” is right for 25. Of the 25 selective cases it got 6 and had 3 backwards, and it called 9 of the other 25 selective. Where all the functionals agreed it was right for 19 of 38. On 24 further cases it got 11, as does that same guess. This tests the slabs, the energies and that rule together, and says nothing of any one energy's accuracy. The simpler comparisons of rates that are given here weren't tested themselves, and neither they nor the methods' agreement should be read as a forecast of whether or where a film grows. Each surface is one small, ideal patch, which is taken to stay as it is. A rate is that of the most reactive site that was found, however scarce, so a face with few such sites can seem as reactive as one with many. Steps, grain boundaries, dirt, later reactions, the precursor's decomposition in the gas and the growth of nuclei are left out, so a ratio of first steps' rates isn't a film's selectivity. This method's transition states missed our check against measurements: r²SCAN+rVV10 put 18 of 19, mostly of small molecules on silicon and metals, lower against the gas than experiments do, and was off by 0.38 eV on average (76% of their mean size, or 3.7 decades in a rate at 250 °C), and rev-vdW-DF2 by 0.30 eV (59%). A second check judged r²SCAN+rVV10's mean errors by pass marks that we fixed beforehand. Its measurements are mostly of small molecules, and its desorptions mostly of weakly bound ones, near 200 K. The 55 free-energy barriers to desorption from metals were 22% off, mostly too high, which passes, but is no better than guessing one value for all (rev-vdW-DF2 was 30% off, mostly too low, and misses). Without Au and Ag r²SCAN+rVV10's error is 32%, which would miss. The 31 on bare oxides and graphite were 18% off, which passes (rev-vdW-DF2 was 29% off, and misses). The 20 prefactors of desorption were 1.5 decades off, mostly too high, which only just passes, but is no better than guessing one value for all. The 16 free-energy barriers to a first reaction on metals were 26% off, mostly too low, which misses (rev-vdW-DF2 was 26% off, mostly too low, and misses). The 14 free-energy barriers to a layer's decomposition on metals were 51% off, mostly too high, which misses, and is no better than guessing one value for all (rev-vdW-DF2 was 50% off, and misses). The worst was four times too high, in a perfect layer that left its fragments no free site, and 3 more layers gave no value. The 10 chances that a precursor reacts at a collision were 4.2 decades off, too high in 8, which misses, and is no better than guessing one value for all (rev-vdW-DF2 was 4.0 decades off, too high in 8, and misses). About half of those references are our estimates from the dose that saturates a face, whereas the calculation is for its best site. The 12 chances that H₂ or CH₄ reacts at a collision with a metal were 1.6 decades off, too high in 12, which passes (rev-vdW-DF2 was 1.0 decades off, too high in 10, and passes). The 43 full layers' densities were 27% off, which misses. On metals the outcome was right for 42 of 43 molecules that react on heating, and 18 of 27 that leave whole, which misses. Another 5 of its slowest cases hadn't ended. No rate was checked for a precursor of Mo, Ru or Hf, on a native oxide, or for any precursor on a layer. The SiO₂ slab isn't in its lowest form. The values here count from the slab as it was prepared, unless they say otherwise.", "definitions": "Energies are electronic ones, in eV, with no zero-point term. A binding energy, a top and a reaction energy count from the surface and the molecule apart, and are negative where they lie lower. A reaction's top is its highest saddle, or what stands in for one, and its products may lie higher still. Its barrier is that top above the whole molecule's bound state, as it's given. No barrier was searched between that state and the gas or a path's start, so the desorption barrier is taken as the binding's size. A reaction's values are those of the site where its path was followed, and its product may lie lower at another. A table of the fastest reaction's rates takes each method's own fastest at each temperature. A star marks what is bound to the surface, and ·H a molecule or ligand that has taken up a hydrogen.", "rates": {"about": "Rates are by transition-state theory, from each named method's energies on r²SCAN+rVV10's structures, with a value for each temperature. The spread is the range of the methods' logarithms. rev-vdW-DF2 and optB88-vdW are close kin, so their agreement shows little. Gases are ideal, with their translation, rigid rotation, symmetry number and spin. Calculated vibrations are r²SCAN+rVV10's harmonic ones, of the whole molecule and of the surface's light atoms that it engages. A small imaginary one counts as real, and any under 50 cm⁻¹ is raised to that. Every site is taken to cover 0.2 nm², to match the calculated one, to ignore its neighbours and to trap each molecule that strikes it while it's empty. Desorption follows from that by detailed balance. “At once” marks a constant over kT/h, about 10¹³ s⁻¹, where this theory fails and no spread is given. A reaction's rate is how fast an unreacted site is converted for good, if that were its only reaction. A product can fall back until its by-product leaves, or until a further step uses it up, which is assumed to take a second. Only the time that a site spends unreacted is counted, so a rate can exceed that step's. The rate includes the wait for a molecule, so it can't exceed the collisions, and methods that all reach that limit may still differ on the barrier. Tunnelling, other conformers and a weakly bound molecule's free gliding are left out, so the spread isn't the whole error. These are single steps on an ideal face, and not rates of growth.", "celsius": [400, 500, 600], "pressures_Pa": {"precursor": 10}}, "surfaces": {"bare SiGe": {"is": "bare Si₀.₅Ge₀.₅(100), with buckled dimers (p(2×2))", "note": "The alloy is one random arrangement, with each layer half Ge and every dimer Si–Ge, whereas Ge gathers at a real face.", "slab's_band_edges_from_the_vacuum_eV": {"r²SCAN+rVV10": {"highest_filled": -5.3, "lowest_empty": -4.73}, "HSE06-D3(BJ)": {"highest_filled": -5.44, "lowest_empty": -4.52}}}, "SiO₂": {"is": "amorphous SiO₂ with 4.1 OH per nm²", "note": "This is one patch of 1.5 nm² of one glass, whose sites differ from each other and from other patches'. It has strained small rings, and hollows about 5 Å deep.", "slab's_band_edges_from_the_vacuum_eV": {"r²SCAN+rVV10": {"highest_filled": -8.15, "lowest_empty": -1.93}, "HSE06-D3(BJ)": {"highest_filled": -9.09, "lowest_empty": -1.75}}}}, "precursor_on_the_clean_surfaces": {"bare SiGe": {"cell": "1.22 nm², 72 atoms before the gas, 2×2 k-points and 510 eV", "doubts": ["Scissions were searched for within a row of dimers. One across the trough between two rows is given only if a pose fell that way, and its top might be lower, as one molecule's was by 0.25 eV."], "whole_molecule": {"held_by": "1 bond between its P and the face's Si", "shortest_distances_Å": {"its P to the face's Si": 2.29}, "binding_energy_eV": {"r²SCAN+rVV10": -1.27, "rev-vdW-DF2": -1.05, "optB88-vdW": -1.07, "HSE06-D3(BJ)": -1.38, "spread": "0.33 eV (26%)"}, "vibrations": "calculated", "desorption": {"log10_prefactor_per_second_at_500_C": 15.3, "log10_rate_constant_per_second": {"r²SCAN+rVV10": [7.1, 8.2, 9.0], "rev-vdW-DF2": [8.8, 9.6, 10.3], "optB88-vdW": [8.6, 9.4, 10.1], "HSE06-D3(BJ)": [6.3, 7.5, 8.4], "spread": [2.5, 2.1]}}}, "fastest_reaction_by_r²SCAN+rVV10_at_500_C": {"equation": "PH₃ → PH₂* + H*", "doubts": ["Some of these results are doubtful; see the notes after them."], "sort": "scission of its P–H bond", "lengths_at_its_top_Å": {"P–H, parting": 1.78, "P–Si, forming": 2.26, "H–Ge, forming": 1.82}, "barrier_eV": {"r²SCAN+rVV10": 0.51, "rev-vdW-DF2": 0.51, "optB88-vdW": 0.55, "HSE06-D3(BJ)": 0.62, "spread": "0.11 eV (22%)"}, "top_eV": {"r²SCAN+rVV10": -0.76, "rev-vdW-DF2": -0.53, "optB88-vdW": -0.52, "HSE06-D3(BJ)": -0.75, "spread": "0.24 eV (32%)"}, "reaction_energy_eV": {"rev-vdW-DF2": -1.35, "optB88-vdW": -1.39, "HSE06-D3(BJ)": -1.7}, "vibrations": "calculated", "log10_prefactor_per_second_at_500_C": 12.6, "notes_on_the_results": {"doubts": ["By r²SCAN+rVV10 at 500 °C its product mostly falls back, so its rate rests on the assumed further step, and would be higher if that is quicker."]}}}, "SiO₂": {"cell": "1.45 nm², 101 atoms before the gas, 1×1 k-points and 540 eV", "whole_molecule": {"held_by": "1 hydrogen bond between its P and the face's H", "shortest_distances_Å": {"its P to the face's H": 2.31}, "bader_charge_of_the_bound_molecule_e": 0.07, "binding_energy_eV": {"r²SCAN+rVV10": -0.48, "rev-vdW-DF2": -0.47, "optB88-vdW": -0.56, "HSE06-D3(BJ)": -0.56, "ωB97M-V": -0.46, "spread": "0.10 eV (21%)"}, "vibrations": "calculated", "desorption": {"log10_prefactor_per_second_at_500_C": 14.3, "log10_rate_constant_per_second": {"r²SCAN+rVV10": [12.0, 12.3, 12.5], "rev-vdW-DF2": [12.1, 12.4, 12.6], "optB88-vdW": [11.4, 11.8, 12.1], "HSE06-D3(BJ)": [11.4, 11.8, 12.1], "ωB97M-V": [12.1, 12.4, 12.6], "spread": [0.7, 0.6, 0.5]}}}, "fastest_reaction_by_r²SCAN+rVV10_at_500_C": {"equation": "O–H* + PH₃ → O–PH₂* + H₂", "sort": "exchange of its H with the face's O–H", "lengths_at_its_top_Å": {"O–H, parting": 1.14, "P–H, parting": 1.73, "H–H, forming": 1.12, "P–O, forming": 1.93}, "barrier_eV": {"r²SCAN+rVV10": 2.99, "rev-vdW-DF2": 2.85, "optB88-vdW": 2.92, "HSE06-D3(BJ)": 3.07, "ωB97M-V": 3.19, "spread": "0.34 eV (11%)"}, "top_eV": {"r²SCAN+rVV10": 2.51, "rev-vdW-DF2": 2.38, "optB88-vdW": 2.36, "HSE06-D3(BJ)": 2.51, "ωB97M-V": 2.73, "spread": "0.37 eV (15%)"}, "reaction_energy_with_the_by_product_in_the_gas_eV": {"r²SCAN+rVV10": 0.12, "rev-vdW-DF2": 0.05, "optB88-vdW": -0.04, "HSE06-D3(BJ)": 0.1, "ωB97M-V": 0.13, "spread": "0.17 eV (142%)"}, "desorption_barrier_of_the_by_product_eV": {"r²SCAN+rVV10": 0.07, "rev-vdW-DF2": 0.06, "optB88-vdW": 0.08, "HSE06-D3(BJ)": 0.07, "ωB97M-V": 0.08, "spread": "0.02 eV"}, "vibrations": "calculated", "log10_prefactor_per_second_at_500_C": 11.0}, "other_reactions": [{"equation": "PH₃ → PH₂* + H*, with the H going to the face's O, opening one of the face's Si–O bonds", "r²SCAN+rVV10": {"top_eV": 1.92, "reaction_energy_eV": 0.66}, "notes_on_the_results": {"doubts": ["At 500 °C its product mostly falls back."]}}]}}, "comparison": {"about": "These are calculated steps on ideal slabs, and no forecast of whether or where a film grows, even where the methods agree. A rule that we built on such steps called 22 of 50 published cases of selective deposition rightly (44%), where always saying “no selectivity” gets 25. What follows comes from the same states as the rates above. The precursor's uptake is how often an empty site gains it for at least a second. Where the bound molecule stays that long, every collision is assumed to count, less any that a calculated saddle before that state turns back. Otherwise it's the collisions times the chance of its likeliest reaction that leaves its central atom there. It has a range where a product can fall back or carry that atom off, or where the whole molecule, if it ignored its neighbours, would fill most sites but leaves within a second, as the further step that uses that state up takes a second or no time. Where r²SCAN+rVV10 has a by-product leave within that second, its calculated exit is the further step, and gives no range.", "log10_of_the_precursor's_uptake_on_bare SiGe_over_that_on_SiO₂": {"r²SCAN+rVV10": ["13.9 to 21.5", "10.4 to 19.8", "7.7 to 17.9"], "rev-vdW-DF2": ["11.0 to 21.2", "7.9 to 18.8", "5.5 to 16.8"], "optB88-vdW": ["11.5 to 21.0", "8.3 to 18.6", "5.9 to 16.7"], "HSE06-D3(BJ)": ["13.5 to 21.0", "10.1 to 19.8", "7.5 to 17.9"], "spread": [2.9, 2.5, 2.2]}, "at_500_C": "By r²SCAN+rVV10, on bare SiGe the precursor is taken up by reacting (PH₃ → PH₂* + H*), at about 10^-1 s⁻¹, or at about 10^5 s⁻¹ if that product, which can fall back, is used up at once. On bare SiGe that reaction may have an easier way than the one that is given, so the rate may be too low. On SiO₂ the precursor is taken up by reacting (O–H* + PH₃ → O–PH₂* + H₂), at under 10^-10 s⁻¹. Its calculated uptake is at least tenfold faster on bare SiGe by all 4 methods."}, "run_times": {"about": "Measured hours of all the calculations that this pair draws on, most of which other records share. A card is a GPU.", "programs": ["dft", "dft", "PET-MAD-S 1.6.0", "simple-dftd3 1.7"], "r²SCAN+rVV10": {"core_hours": 73.32}, "rev-vdW-DF2": {"core_hours": 5.83}, "optB88-vdW": {"core_hours": 5.38}, "HSE06-D3(BJ)": {"core_hours": 21.94}, "ωB97M-V": {"core_hours": 15.4, "card_hours": 0.01}, "searches, and other runs": {"core_hours": 59.01, "card_hours": 0.08}}}